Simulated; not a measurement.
{"formula": "PrAlGe", "space_group": "I4_1md", "property": "surface energy and work function", "of": {"face": "(0 0 1)", "terminations": ["half a plane of Al, with Pr at 1.24 Å beneath it as cut", "half a plane of Al, with Ge at 1.23 Å beneath it as cut"]}, "method": {"name": "r²SCAN on a slab", "program": "our DFT code", "known_error": "In our r²SCAN tests, work functions were 0.2 eV too low on average and up to 0.7 (37 faces of 16 crystals), and five elements' mean surface energies within 21% of measurement; compounds' are untested."}, "notes": ["The surface stress is rough: in our test on one face of a metal, it went from 0.8 to 1.9 N/m with the mesh and the thickness.", "The cut leaves half of one plane on each side, and a face that ends in a whole plane can have very different values.", "The cut breaks 16.2 Pr–Al (3.25 to 3.28 Å), 10.8 Pr–Ge (3.27 Å) and 8.1 Al–Ge (2.45 to 2.48 Å) bonds per nm², for the two new faces together.", "The slab's two sides differ, so its energy and stress are their means, and any pair of numbers is in the order of the terminations.", "The slab is bare and stoichiometric. A learned potential (PET-OMat) chose its cut and starting positions, from which r²SCAN relaxed it, with its middle held. A reconstruction may have been missed, and no other thickness was tried.", "The remaining notes are on the crystal's structure and ground state.", "Pr is calculated as trivalent, with its 4f electrons held in the core, so their moment and levels are left out. Its PAW file is pslibrary's, regenerated with an added f projector that was set by agreement with VASP."], "structure": {"cell": {"a": 4.301, "c": 14.702}, "sites": [["Pr", "4a", 0, 0, 0], ["Al", "4a", 0, 0, 0.416], ["Ge", "4a", 0, 0, 0.5825]], "relaxed_in": "r²SCAN", "starting_structure": "a measured one from the Crystallography Open Database", "slab": {"atoms": 24, "thickness_A": 14.7, "surface_cell": {"a": 4.3, "b": 8.6, "gamma": 90.0}}}, "values": {"mean_surface_energy_J_per_m2": 1.39, "work_function_eV": [3.81, 4.2], "mean_tensile_surface_stress_averaged_over_directions_N_per_m": 1.4, "outer_atoms_move_out_from_slab_middle_A": [{"Al": 0.1}, {"Al": -0.19}]}, "ground_state": {"method": "r²SCAN", "program": "our DFT code", "energy_above_hull_meV_per_atom": 0, "magnetic_order_without_4f_moments": "none"}, "notes_on_the_results": {"notes": ["Another cut of this face gives 1.4 J/m², as the mean of its two sides.", "Another cut of this face gives 1.36 J/m², as the mean of its two sides."]}, "run_times": {"this_property": ["The learned potential PET-OMat, first guess at the structure, which DFT may not use (6 atoms): 8 s on 4 vCPUs (AMD EPYC).", "The learned potential PET-OMat, screening and relaxations of candidate slabs, 3 runs (at most 112 atoms): from 30 s (1 face) to 2.8 min (12 faces) on 16 vCPUs (AMD EPYC), summing to 4.1 min.", "Our DFT code, r²SCAN relaxation in a fixed cell, 5 runs (cell with vacuum): from 17 s (12 atoms, 81 k-points, 5 steps) to 59 s (24 atoms, 45 k-points, 5 steps) on 16 vCPUs (AMD EPYC), summing to 3.6 min.", "Our DFT code, r²SCAN single point, 6 runs: from 15 s (12 atoms, 169 k-points, cell with vacuum) to 67 s (24 atoms, 91 k-points, cell with vacuum) on 16 vCPUs (AMD EPYC), summing to 4.3 min.", "Our DFT code, r²SCAN single point, 3 runs (6 atoms): from 47 s (1,521 k-points) to 2.0 min (1,512 k-points) on 4 vCPUs, summing to 4.3 min.", "Together these used 3.5 vCPU-hours.", "These runs were for 5 cuts of its faces together."]}}